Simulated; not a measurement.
{"formula": "HfTi2NiCu2Al3", "space_group": "Amm2", "property": "orbital make-up of the electronic states", "method": {"name": "r²SCAN, with Löwdin's projections of the states", "program": "our DFT code", "known_error": "In our tests on 61 crystals, our DFT code and VASP agreed within 0.05 eV on a centre and 1 point on a share nine times in ten, but another choice of orbitals often changes a share by 10 to 60% of itself, and typically moves a centre by 0.1 eV, or by 0.3 for an early metal's d and 0.7 for a metal's p."}, "notes": ["Our DFT code projects the states on free atoms' orbitals, made orthogonal by Löwdin's method, and our own script averages over energy, so counts and shares are approximate.", "A shell's centre is the mean energy of the middle 80% of its filled states, over all its element's atoms, and its marks are the means around their 10% and 90% points. Its count includes its share of the bonds, so a formally empty shell has one too.", "Energies are from the Fermi level, and states are counted down to −12 eV, or −17 for Hf 5d, Ti 3d and Al 3p. A shell may have gaps between its marks, so its centre is a mean and needn't be a level. Weight in a distant band can pull a mark far out, and the centre too.", "Densities of states are of both spins, and are converged to about 5%, except beside narrow peaks and in dips. Those at the Fermi level are averaged over about 0.1 eV, so beside a steep edge they take in its tail.", "The rest of the states lies in shells that aren't named, such as most elements' outer s, or in no orbital, as between the atoms. Most metals' empty p shells aren't projected on, so their neighbours' counts and shares take in part of that weight.", "These states are calculated without spin–orbit coupling, which would split Hf 5d."], "values": {"filled_shells": {"Hf 5d": {"electrons_per_atom": 3.2, "centre_eV": -2.27, "lower_mark_eV": -5.4, "upper_mark_eV": -0.4}, "Ti 3d": {"electrons_per_atom": 2.9, "centre_eV": -1.56, "lower_mark_eV": -4.4, "upper_mark_eV": -0.3}, "Ni 3d": {"electrons_per_atom": 8.9, "centre_eV": -2.57, "lower_mark_eV": -3.6, "upper_mark_eV": -1.4}, "Cu 3d": {"electrons_per_atom": 9.6, "centre_eV": -3.75, "lower_mark_eV": -4.4, "upper_mark_eV": -2.8}, "Al 3p": {"electrons_per_atom": 2.6, "centre_eV": -3.2, "lower_mark_eV": -6.7, "upper_mark_eV": -0.6}}, "states_at_the_fermi_level_per_eV_per_atom": 0.42, "mean_states_per_eV_per_atom_in_ranges_from_the_fermi_level": {"−1.5 to 0 eV": 0.74, "−0.3 to 0 eV": 0.52, "0 to 0.3 eV": 0.4, "0 to 1.5 eV": 0.69}, "shares_at_the_fermi_level_percent": {"Ti 3d": 50, "Hf 5d": 15, "Al 3p": 15, "Cu 3d": 7, "Ni 3d": 5, "the rest": 7}, "states_at_the_fermi_level_per_eV_per_atom_of_its_element": {"Hf 5d": 0.59, "Ti 3d": 0.95, "Ni 3d": 0.2, "Cu 3d": 0.13, "Al 3p": 0.19}}, "structure": {"cell": {"a": 3.854, "b": 10.999, "c": 6.324}, "sites": [["Hf", "2a", 0, 0, 0], ["Ti", "4d", 0, 0.2058, 0.3816], ["Ni", "2a", 0, 0, 0.5782], ["Cu", "4e", 0.5, 0.1692, 0.0871], ["Al", "2b", 0.5, 0, 0.3417], ["Al", "4e", 0.5, 0.1243, 0.7072]], "relaxed_in": "r²SCAN", "starting_structure": "a calculated one from the Open Quantum Materials Database"}, "ground_state": {"method": "r²SCAN", "program": "our DFT code", "energy_above_hull_meV_per_atom": 34, "magnetic_order": "none"}, "notes_on_the_results": {"notes": ["Within 1.5 eV of the Fermi level the density of states, per eV and atom and averaged over about 0.1 eV, is highest (1.21) at +0.80 eV. Within 1.5 eV of the Fermi level it is lowest (0.38) at +0.20 eV."]}, "run_times": {"this_property": ["Our DFT code, r²SCAN single point with density of states (9 atoms, 441 k-points, 2,448-point k-mesh for the density of states): 44 s on 16 vCPUs (AMD EPYC)."]}}